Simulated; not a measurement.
{"material": "amorphous Ga₂₁Te₇₉", "family": "selector and phase-change alloys", "design": {"base": "Te", "second": "Ga", "second_percent": 21, "third": null, "third_percent": 0, "fourth": null, "fourth_percent": 0}, "nominal_atomic_percent": {"Ga": 21.0, "Te": 79.0}, "method": "One cell of this glass, which learned potentials quenched from the melt and DFT then relaxed. One cell's values scatter about the glass's. The melts were cooled under a load, which was chosen to bring six trial glasses near their measured densities. So fast a quench leaves more disorder than a real glass has, and the composition may really crystallise or unmix. VASP then calculated the cells in r²SCAN+rVV10 at one k-point, without spin. A cell counts as relaxed if no force is over 0.15 eV/Å. A learned potential proposes how the ions follow a strain or a field, and directions in which it slides are pinned. That can leave one cell's modulus a fifth too high. The moduli are Voigt's averages, an upper bound. Neighbours are counted within 0.4 Å of the sum of their covalent radii but not across four-membered rings, and their means are over the atoms. The mean bond length averages each kind of bond's median. The formation energy is from the elements' crystals and molecules, whose runs had their own cutoff and k-meshes, with no correction. The electrons' responses are plain r²SCAN's. The spectrum is of independent electrons on a finer mesh, with the empty bands raised by HSE06's shift. Tauc's line is fitted where α is 100,000 to 400,000 per cm. The index is at 1550 nm, from that spectrum alone. The index leaves out the defects' absorption, below the Tauc gap or under 0.25 eV in r²SCAN. A nearly gapless cell's index can be a fifth from the others'.", "check_against_measurements": {"summary": "Against measurements on chalcogenide films and glasses, this method's mean error, and its root-mean-square error in a change, were: density 3% low and 4% (32 cases, and 1 with no value); Young's modulus 14% low and 20% (32 cases); index 7% high and 11% (18 cases); dielectric constant κ 4% high and 24% (8 cases, and 2 with no value); Tauc gap 22% low and 29% (27 cases). Over amorphous materials of all sorts, they were 1% high and 2% for 50 bond lengths, and 1% high and 13% for 53 coordination numbers. Between like materials the Tauc gap did no better than predicting no change. There were too few cases to judge dielectric constant κ. No formation energy or thermal conductivity was compared.", "properties": {"density": {"bar": "met", "least_change_taken_as_resolved": "10%"}, "Young's modulus": {"bar": "missed, with an error in a change of 20%, against a bar of 13% and 44% for predicting no change", "least_change_taken_as_resolved": "22%"}, "refractive index": {"bar": "missed, with an error in a change of 11%, against a bar of 3.5% and 22% for predicting no change", "least_change_taken_as_resolved": "13%"}, "mean bond length": {"bar": "missed, with an error in a change of 2.7% among films, against a bar of 2% and 22% for predicting no change", "least_change_taken_as_resolved": "4%"}, "mean coordination number": {"bar": "missed, with an error in a change of 13% (15% among films), against a bar of 10% and 69% for predicting no change", "least_change_taken_as_resolved": "17%"}}, "failed": {"Tauc gap, between like materials": "an error in a change of 29%, against a bar of 9% and 24% for predicting no change"}}, "atoms_in_the_cell": {"Ga": 22, "Te": 81}, "density_g_per_cm3": 5.485, "youngs_modulus_gpa": 23.012, "mean_coordination": 2.816, "mean_bond_length_angstrom": 2.746, "formation_energy_ev_per_atom": -0.102, "bulk_modulus_gpa": 18.067, "shear_modulus_gpa": 8.935, "failures": [], "structure_from_the_learned_potential": {"cubic_cell_side_angstrom": 15.169, "positions_angstrom": {"Ga": [[8.053, 1.133, 11.08], [14.767, 10.188, 2.974], [1.301, 5.785, 14.791], [7.519, 2.306, 14.62], [4.655, 9.065, 12.35], [9.667, 11.124, 5.737], [2.394, 12.488, 4.413], [13.118, 7.413, 14.472], [13.118, 13.286, 0.572], [3.913, 12.851, 7.795], [6.9, 3.03, 3.152], [14.606, 4.911, 11.587], [12.748, 9.663, 7.869], [8.801, 6.26, 1.445], [2.661, 12.112, 10.734], [5.894, 8.756, 0.877], [11.764, 9.615, 11.486], [3.172, 8.714, 7.996], [14.325, 3.563, 7.85], [10.313, 14.721, 13.518], [4.138, 11.73, 14.412], [6.866, 8.366, 6.875]], "Te": [[5.03, 2.713, 9.093], [9.272, 7.57, 14.428], [0.442, 9.551, 0.575], [6.16, 0.541, 3.057], [12.256, 11.521, 6.09], [2.357, 15.082, 7.879], [3.461, 4.67, 13.829], [4.119, 10.547, 1.574], [3.189, 1.137, 3.608], [6.754, 15.1, 0.29], [7.895, 14.26, 12.65], [8.314, 12.218, 7.69], [10.517, 13.326, 9.698], [10.914, 5.168, 2.547], [1.03, 14.145, 10.989], [9.385, 12.747, 3.746], [13.101, 5.149, 9.518], [10.536, 13.204, 0.43], [7.03, 10.056, 8.879], [10.768, 7.254, 10.854], [6.308, 11.133, 12.929], [6.852, 4.392, 0.908], [5.714, 4.298, 5.161], [3.256, 4.907, 9.885], [4.481, 8.306, 5.78], [2.423, 10.446, 12.772], [10.272, 2.571, 11.397], [0.864, 7.224, 8.359], [10.391, 8.439, 8.242], [12.038, 15.066, 11.637], [13.452, 3.367, 13.329], [1.957, 11.075, 8.359], [13.968, 0.568, 0.477], [14.103, 12.724, 3.013], [6.98, 7.496, 2.924], [3.632, 5.441, 3.562], [13.923, 10.122, 10.129], [6.939, 0.311, 8.834], [1.238, 3.12, 10.676], [9.415, 2.971, 3.903], [13.224, 6.861, 1.944], [9.103, 4.75, 6.926], [11.272, 5.688, 13.635], [7.379, 6.258, 8.387], [12.728, 1.132, 2.875], [11.865, 9.719, 14.187], [0.093, 7.156, 12.845], [2.396, 2.229, 13.035], [1.598, 4.792, 6.982], [14.691, 4.082, 0.509], [7.819, 10.527, 0.24], [5.385, 7.223, 13.999], [6.385, 2.867, 12.282], [10.167, 2.083, 14.482], [8.324, 4.782, 11.694], [4.789, 7.937, 9.973], [3.212, 3.252, 1.843], [11.534, 6.272, 6.619], [14.22, 8.049, 6.278], [1.483, 13.375, 2.07], [8.074, 1.182, 6.404], [0.453, 1.529, 4.706], [10.371, 14.87, 6.12], [8.897, 8.659, 5.204], [4.811, 12.832, 5.363], [9.996, 0.766, 2.064], [5.081, 12.937, 10.172], [14.066, 11.589, 13.971], [12.505, 9.075, 3.676], [6.859, 11.843, 2.626], [0.19, 4.926, 4.494], [0.664, 14.1, 5.891], [3.722, 14.319, 14.488], [13.96, 1.027, 8.471], [12.976, 3.799, 5.561], [0.995, 13.977, 13.728], [9.876, 11.412, 11.508], [1.487, 10.063, 4.734], [1.99, 7.337, 1.559], [4.236, 2.114, 6.439], [11.342, 1.697, 7.98]]}}, "structure_relaxed_by_dft": {"cubic_cell_side_angstrom": 15.316, "positions_angstrom": {"Ga": [[8.14, 1.095, 11.262], [14.875, 10.262, 2.929], [1.441, 5.925, 14.838], [7.616, 2.27, 14.81], [4.732, 9.115, 12.432], [9.638, 11.373, 5.69], [2.346, 12.524, 4.481], [13.848, 8.051, 14.838], [13.4, 13.492, 0.522], [4.018, 12.883, 7.802], [6.879, 3.035, 3.141], [14.668, 5.041, 11.692], [12.75, 9.876, 7.53], [8.697, 6.193, 1.67], [2.753, 12.185, 10.775], [6.001, 8.822, 0.866], [11.907, 9.663, 11.403], [3.111, 8.711, 8.149], [14.405, 3.716, 8.084], [10.447, 14.841, 13.648], [4.246, 11.852, 14.449], [6.836, 8.348, 6.957]], "Te": [[4.952, 2.76, 9.229], [9.771, 8.024, 0.182], [0.595, 9.682, 0.553], [6.083, 0.564, 3.099], [12.224, 11.849, 5.94], [2.471, 15.157, 7.889], [3.571, 4.713, 13.939], [4.176, 10.619, 1.484], [3.092, 1.137, 3.716], [6.885, 15.223, 0.4], [8.02, 14.348, 12.845], [8.336, 12.316, 7.757], [10.609, 13.491, 9.799], [10.791, 4.965, 2.632], [1.151, 14.239, 11.023], [9.164, 13.027, 3.77], [13.118, 5.322, 9.657], [10.798, 13.314, 0.438], [7.148, 10.073, 8.935], [10.611, 7.32, 11.493], [6.398, 11.182, 12.958], [6.831, 4.385, 0.887], [5.697, 4.339, 5.137], [3.167, 4.909, 10.054], [4.432, 8.234, 5.936], [2.51, 10.552, 12.839], [10.345, 2.581, 11.545], [0.709, 7.371, 8.378], [10.436, 8.62, 7.941], [12.121, 15.21, 11.725], [13.415, 3.625, 13.467], [2.027, 11.149, 8.414], [14.143, 0.66, 0.511], [14.31, 12.84, 2.987], [6.949, 7.647, 3.052], [3.542, 5.368, 3.608], [13.965, 10.053, 9.842], [7.015, 0.317, 9.006], [1.143, 3.135, 10.94], [9.431, 2.85, 3.864], [13.484, 6.667, 1.792], [9.521, 4.644, 7.469], [11.425, 6.295, 13.933], [7.564, 6.249, 8.455], [12.849, 1.075, 2.91], [12.288, 10.029, 14.078], [0.254, 7.255, 12.865], [2.239, 2.349, 13.373], [1.537, 4.88, 7.21], [14.862, 4.257, 0.411], [7.868, 10.662, 0.223], [5.508, 7.304, 14.112], [6.451, 2.796, 12.492], [10.272, 2.064, 14.611], [8.329, 4.75, 11.919], [4.817, 7.942, 10.058], [3.117, 3.219, 1.889], [11.68, 6.353, 6.465], [14.17, 8.116, 5.954], [1.584, 13.335, 2.081], [8.28, 1.402, 6.762], [0.374, 1.559, 4.831], [10.343, 14.965, 6.146], [8.99, 8.747, 5.367], [4.808, 12.875, 5.315], [10.159, 0.582, 1.957], [5.209, 12.911, 10.192], [14.424, 11.959, 13.965], [12.65, 8.972, 3.493], [6.72, 11.969, 2.546], [0.188, 4.732, 4.615], [0.685, 14.152, 5.982], [3.904, 14.463, 14.548], [14.218, 1.179, 8.705], [13.067, 3.772, 5.769], [1.155, 14.243, 13.771], [9.975, 11.438, 11.465], [1.416, 10.055, 4.737], [2.129, 7.48, 1.501], [4.153, 2.138, 6.566], [11.549, 1.5, 8.096]]}}, "run_times": ["melt and quench on a learned NEP in LAMMPS, and an anneal on PET-MAD-S 1.6, 6 runs (97 to 104 atoms): 802 to 1,197 s each on 4 vCPUs (AMD EPYC).", "r²SCAN+rVV10 relaxation in VASP, 6 runs (97 to 104 atoms): 901 to 1,708 s each on 16 vCPUs (AMD EPYC, Intel Xeon).", "r²SCAN response to a field in VASP, with no result, 3 runs: 87 to 206 s each on 16 vCPUs (AMD EPYC, Intel Xeon).", "r²SCAN+rVV10 elastic constants in VASP, 6 runs (97 to 104 atoms): 1,240 to 1,980 s each on 16 vCPUs (AMD EPYC).", "HSE06 levels in VASP, 4 runs (97 to 104 atoms): 180 to 746 s each on 16 vCPUs (AMD EPYC, Intel Xeon).", "r²SCAN optical spectrum in VASP, 4 runs (97 to 104 atoms): 579 to 1,178 s each on 16 vCPUs (AMD EPYC, Intel Xeon).", "r²SCAN response to a field in VASP (97 atoms): 5,492 s on 16 vCPUs (Intel Xeon)."]}